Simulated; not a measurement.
{"formula": "Zr2ON2", "space_group": "P1", "property": "point defect", "of": {"defect": "Al on Zr's site", "site": ["Zr", "1a", 0.7876, 0.3154, 0.0439]}, "method": {"name": "DD-RSH-CAM supercell at one k-point, with the atoms held where r²SCAN left them after a search in PBEsol, and corrected for its size", "program": "VASP 6.6.1, with our DFT code for the band gap and the permittivities, and pydefect 0.10.1 for the correction", "known_error": "Four deep acceptors' levels were 0.4 to 1.2 eV deeper than measured."}, "notes": ["VASP then ran DD-RSH-CAM on three of the defect's structures and on the perfect cell, with the atoms held. Those are the states that were stable in r²SCAN or might become so, and the hybrid hasn't tested any other charge. The valence-band top is the perfect cell's highest level, moved by r²SCAN's step from its k-point to the true top, and the gap of 2.9 eV is DD-RSH-CAM's by our DFT code. DD-RSH-CAM's share of exact exchange falls from 100% at short range to 14% at long range, which is the inverse of the crystal's electronic permittivity, and is half way between at 0.3 Å. Where a band edge is made of d levels whose shell isn't full, DD-RSH-CAM's gap can be far too wide: by 1 to 3 eV in the monoxides from MnO to NiO (Liu et al., 2020, J. Phys.: Condens. Matter 32, 015502). In our tests it is 0.7 eV too wide in TiO₂, whose shell is empty, and in LiCoO₂, whose cobalt has no moment, it is 6.5 eV where HSE06 gives 4.2.", "Only the nearest neighbours are listed, so longer bonds may be left out.", "The remaining notes are on the crystal's structure and ground state.", "The gap in r²SCAN is typically 20 to 30% too narrow, by our tests."], "caution": "Some of these results are doubtful; see the notes after them.", "values": {"host_band_gap_eV": 2.94, "stable_charges": [0, -1], "transition_levels": [{"charges": "0/-1", "above_valence_band_eV": 0.86, "below_conduction_band_eV": 2.08}]}, "structure": {"cell": {"a": 8.784, "b": 8.788, "c": 8.79, "alpha": 109.63, "beta": 109.41, "gamma": 109.35}, "sites": [["Zr", "1a", 0, 0, 0], ["Zr", "1a", 0.0012, 0.4944, 0.5106], ["Zr", "1a", 0.0302, 0.2719, 0.8198], ["Zr", "1a", 0.21, 0.2385, 0.5383], ["Zr", "1a", 0.2387, 0.0142, 0.7858], ["Zr", "1a", 0.2442, 0.5279, 0.2992], ["Zr", "1a", 0.2882, 0.8159, 0.0389], ["Zr", "1a", 0.4627, 0.7696, 0.749], ["Zr", "1a", 0.4892, 0.0564, 0.5672], ["Zr", "1a", 0.5119, 0.5708, 0.0764], ["Zr", "1a", 0.529, 0.2729, 0.3287], ["Zr", "1a", 0.7157, 0.7443, 0.5426], ["Zr", "1a", 0.7391, 0.5291, 0.7797], ["Zr", "1a", 0.7413, 0.0186, 0.2923], ["Zr", "1a", 0.7876, 0.3154, 0.0439], ["Zr", "1a", 0.9616, 0.7697, 0.2564], ["O", "1a", 0.0242, 0.7512, 0.0315], ["O", "1a", 0.2342, 0.5567, 0.0456], ["O", "1a", 0.2908, 0.3005, 0.824], ["O", "1a", 0.4725, 0.4809, 0.2714], ["O", "1a", 0.5227, 0.0641, 0.8366], ["O", "1a", 0.7342, 0.2477, 0.2363], ["O", "1a", 0.7813, 0.2852, 0.7797], ["O", "1a", 0.9894, 0.0372, 0.2551], ["N", "1a", 0.0071, 0.2542, 0.0601], ["N", "1a", 0.0186, 0.5684, 0.2999], ["N", "1a", 0.2052, 0.7559, 0.7557], ["N", "1a", 0.2159, 0.9833, 0.5178], ["N", "1a", 0.2618, 0.49, 0.5256], ["N", "1a", 0.2816, 0.0721, 0.0606], ["N", "1a", 0.4769, 0.3012, 0.5524], ["N", "1a", 0.4851, 0.7976, 0.5154], ["N", "1a", 0.5129, 0.0191, 0.324], ["N", "1a", 0.5205, 0.7866, 0.0185], ["N", "1a", 0.7003, 0.5104, 0.012], ["N", "1a", 0.72, 0.7672, 0.8053], ["N", "1a", 0.7611, 0.7989, 0.3323], ["N", "1a", 0.7878, 0.5335, 0.556], ["N", "1a", 0.974, 0.2637, 0.5613], ["N", "1a", 0.9777, 0.9957, 0.742]], "relaxed_in": "r²SCAN", "starting_structure": "a calculated one from the Materials Project"}, "ground_state": {"method": "r²SCAN", "program": "our DFT code", "energy_above_hull_meV_per_atom": 0, "magnetic_order": "none"}, "notes_on_the_results": {"notes": ["Charges from +1 to −1 were calculated, in a supercell of 80 atoms whose images lie 10.1 Å apart. There, at one mean-value k-point, away from Γ, VASP relaxed ten defect structures with PBEsol, and then, with r²SCAN, the best at each charge that the defect held. A relaxation stops, often at its first step in the second functional, once it is predicted to gain under 4 meV more in the first or 8 meV in the second, and that gain is counted. One that runs out of steps may have up to 50 meV left. The size correction (after Kumagai and Oba) uses a static permittivity of 26 to 30 by axis. Of three sites it is on the one that is lowest at a charge of −1, by 0.08 and 0.18 eV in PBEsol. Its other charges were started only there, and on another site its levels may differ. Of the 16 sites that Zr has, only three were calculated.", "As the Fermi level rises through the gap, the defect's charge goes from 0 to −1. (0/−1) lies 0.86 eV above the valence-band top and 2.08 eV below the conduction-band bottom. No positive state was found to be stable in the gap.", "Counting from the valence-band top, the study from r²SCAN's energies, in HSE06's gap of 2.6 eV, has (0/−1) at 0.60 eV. That puts (0/−1) 2.05 eV below HSE06's conduction-band bottom.", "At a charge of −1, it has 3 O at 1.93 to 2.40 Å and 3 N at 2.04 to 2.17 Å, where Zr had 3 O at 2.11 to 2.23 Å and 3 N at 2.14 to 2.18 Å. At a charge of 0, with one unpaired electron and 52% of the atoms' spin on one N, it has 3 O at 1.87 to 2.30 Å and 2 N at 1.99 Å, where Zr had 3 O at 2.11 to 2.23 Å and 3 N at 2.14 to 2.18 Å (of which 1 N is now 2.52 Å away).", "Another form of this crystal is 2 meV per atom lower, so this one may be unstable to a distortion that this supercell can't hold."]}, "run_times": {"this_property": ["Our DFT code, r²SCAN DFPT permittivity and Born charges with their ground state (40 atoms, 3×3×3 k-mesh, further k-points of its own for the field's response): 77 s on 16 vCPUs (Intel Xeon).", "Our DFT code, RPA@r²SCAN dielectric matrix at one q-point with its ground state (40 atoms, 1 k-point, 2,180 empty bands, 100 eV screening cutoff): 62 s on 16 vCPUs (Intel Xeon).", "Our DFT code, DD-RSH-CAM single point (40 atoms, 3×3×3 k-mesh): 7.8 min on 32 vCPUs (Intel Xeon).", "Our DFT code, DD-RSH-CAM's screened stand-in single point with band energies (40 atoms, 3×3×3 k-mesh, bands at 2 k-points): 10 min on 32 vCPUs (Intel Xeon).", "Our DFT code, r²SCAN single point (40 atoms, 3×3×3 k-mesh): 23 s on 16 vCPUs (Intel Xeon).", "Our DFT code, HSE06 single point with band energies (40 atoms, 3×3×3 k-mesh, bands at 2 k-points): 7.7 min on 32 vCPUs (Intel Xeon).", "Our DFT code, r²SCAN single point with band energies (40 atoms, 48 k-points, bands at 4 k-points): 19 s on 16 vCPUs (Intel Xeon).", "Our DFT code, r²SCAN DFPT Γ-point phonons, permittivity and Born charges with their ground state (40 atoms, 3×3×3 k-mesh, further k-points of its own for the field's response): 8.4 min on 16 vCPUs (Intel Xeon).", "pydefect, finite-size charge corrections, 17 runs: 2 to 4 s each on 4 vCPUs, summing to 43 s.", "Its runs, timed or not, include those on the perfect crystal, and the semilocal search for the defect's structures."]}}